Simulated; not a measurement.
{"formula": "Sr3ZnIrO6", "space_group": "C2/c", "property": "electric field gradients and quadrupole couplings", "method": {"name": "r²SCAN", "program": "dft", "known_error": "These runs use the DFT code's usual PAW data, as the ground state did."}, "notes": ["The gradients are for atoms at rest. Vzz is the tensor's principal value of largest size. A coupling is the size of eQVzz/h, for the isotope's tabulated quadrupole moment Q (Stone, IAEA, INDC(NDS)-0833, 2021). A site's number counts its element's sites in the structure's order.", "Spin–orbit coupling is left out, which can move the gradients at and beside Ir. In our tests it moved some heavy elements' by next to nothing, and Bi's in Bi₂Se₃ by over half.", "The gradients are those of the magnetic state, whose order, uneven filling of the orbitals or slight distortion can give a site a gradient or an asymmetry that the structure's symmetry forbids. Where it makes a site's atoms differ, the largest is given. An NQR line leaves out the hyperfine field of that order, which would split it.", "The gradient at Ir depends on how its open d shell is filled, which spin–orbit coupling, left out here, can change. In our tests on four salts of Fe with nearly degenerate d orbitals, the splittings were mostly 1.6 to 3 times too large.", "The remaining notes are on the crystal's structure and ground state.", "The magnetic orders were compared without spin–orbit coupling, which is strong on Ir, and can change which is lowest.", "r²SCAN can choose the wrong magnetic order, or give one to a crystal that really has none."], "caution": "Some of these results are doubtful; see the notes after them.", "structure": {"cell": {"a": 9.487, "b": 9.603, "c": 6.589, "beta": 92.93}, "sites": [["Sr", "4e", 0, 0.1136, 0.25], ["Sr", "8f", 0.1803, 0.4316, 0.3852], ["Zn", "4e", 0, 0.7466, 0.25], ["Ir", "4c", 0.25, 0.25, 0], ["O", "8f", 0.0562, 0.3446, 0.0266], ["O", "8f", 0.1287, 0.0898, 0.9029], ["O", "8f", 0.2342, 0.3196, 0.7149]], "relaxed_in": "r²SCAN", "starting_structure": "a calculated one from the Materials Project"}, "values": {"sites": {"Sr1": {"Vzz_1e21_V_per_m2": 3.9, "asymmetry": 0.71, "isotope": "87Sr", "quadrupole_coupling_size_MHz": 28.8, "highest_NQR_line_MHz": 4.6}, "Sr2": {"Vzz_1e21_V_per_m2": 4.14, "asymmetry": 0.33, "isotope": "87Sr", "quadrupole_coupling_size_MHz": 30.5, "highest_NQR_line_MHz": 5.04}, "Zn": {"Vzz_1e21_V_per_m2": -6.55, "asymmetry": 0.67, "isotope": "67Zn", "quadrupole_coupling_size_MHz": 19.3, "highest_NQR_line_MHz": 5.4}, "Ir": {"Vzz_1e21_V_per_m2": -22.1, "asymmetry": 0.54, "Vzz_axis": "towards a neighbouring O", "isotope": "191Ir", "quadrupole_coupling_size_MHz": 437, "highest_NQR_line_MHz": 229}, "O1": {"Vzz_1e21_V_per_m2": 7.24, "asymmetry": 0.88, "isotope": "17O", "quadrupole_coupling_size_MHz": 4.48, "highest_NQR_line_MHz": 1.21}, "O2": {"Vzz_1e21_V_per_m2": 6.54, "asymmetry": 0.72, "isotope": "17O", "quadrupole_coupling_size_MHz": 4.05, "highest_NQR_line_MHz": 1.12}, "O3": {"Vzz_1e21_V_per_m2": 6.58, "asymmetry": 0.68, "isotope": "17O", "quadrupole_coupling_size_MHz": 4.08, "highest_NQR_line_MHz": 1.14}}}, "ground_state": {"method": "r²SCAN", "program": "dft", "energy_above_hull_meV_per_atom": 0, "magnetic_order": "ferromagnetic"}, "notes_on_the_results": {"notes": ["By Löwdin's projections in the DFT code, Ir's d orbitals hold 7.06 electrons, and dxy + dx²−y² − (dxz + dyz)/2 − dz² is −0.47, with z along the axis of Vzz. These counts move charge from anions to cations, so they compare only between sites with like neighbours, and to about 0.03 electron. A positive imbalance makes Vzz more positive, but uneven p orbitals, which aren't counted, often outweigh it.", "The gradient at Ir is less sure than the known error says.", "Where the asymmetry is near 1, Vzz's sign and axis say little.", "The remaining notes are on the crystal's structure and ground state.", "The crystal's relaxation began in space group R-3c with 22 atoms in the primitive cell, and didn't keep that symmetry.", "Without a U, the gap in r²SCAN of a compound with moments on an open d shell can be several times too narrow.", "We don't give the band gap with spin–orbit coupling, which is in doubt."]}, "run_times": {"this_property": ["r²SCAN single point with electric field gradients (44 atoms, 250 k-points, spin-polarised): 3.2 min on 16 vCPUs (Intel Xeon).", "r²SCAN single point (44 atoms, 250 k-points, spin-polarised): 3.7 min on 16 vCPUs (AMD EPYC).", "Together these used 1.9 vCPU-hours."]}}